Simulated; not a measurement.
{"formula": "NiCu4Zn5", "space_group": "P4/mmm", "property": "electric field gradients and quadrupole couplings", "method": {"name": "r²SCAN", "program": "our DFT code", "known_error": "In our tests on 74 crystals, 83 quadrupole couplings of various elements lay typically 10% from the measured ones, and within 25% four times in five, though small ones can be far off."}, "notes": ["The gradients are for atoms at rest. Vzz is the tensor's principal value of largest size. A coupling is the size of eQVzz/h, for the isotope's tabulated quadrupole moment Q (Stone, IAEA, INDC(NDS)-0833, 2021). A site's number counts its element's sites in the structure's order.", "The gradient at Ni is less sure than the known error says. In our repeats of gradients over 0.3 × 10²¹ V/m² that passed our other checks, our DFT code's and VASP's sizes differed by over a quarter at 17 of 48 sites of Ni and 12 of 44 of Ir, against 4% of all others."], "caution": "Some of these results are doubtful; see the notes after them.", "values": {"sites": {"Ni": {"Vzz_1e21_V_per_m2": 0.93, "asymmetry": 0.0, "isotope": "61Ni", "quadrupole_coupling_size_MHz": 3.66, "highest_NQR_line_MHz": 1.83}, "Cu1": {"Vzz_1e21_V_per_m2": 0.47, "asymmetry": 0.0, "Vzz_axis": "along c", "isotope": "63Cu", "quadrupole_coupling_size_MHz": 2.5, "highest_NQR_line_MHz": 1.25}, "Cu2": {"Vzz_1e21_V_per_m2": 0.99, "asymmetry": 0.0, "Vzz_axis": "along c", "isotope": "63Cu", "quadrupole_coupling_size_MHz": 5.28, "highest_NQR_line_MHz": 2.64}, "Zn1": {"Vzz_1e21_V_per_m2": 0.43, "asymmetry": 0.0, "isotope": "67Zn", "quadrupole_coupling_size_MHz": 1.27, "highest_NQR_line_MHz": 0.381}, "Zn2": {"Vzz_1e21_V_per_m2": 0.3, "asymmetry": 0.0, "isotope": "67Zn", "quadrupole_coupling_size_MHz": 0.885, "highest_NQR_line_MHz": 0.266}, "Zn3": {"Vzz_1e21_V_per_m2": -0.19, "asymmetry": 0.0, "isotope": "67Zn", "quadrupole_coupling_size_MHz": 0.568, "highest_NQR_line_MHz": 0.17}}}, "structure": {"cell": {"a": 2.836, "c": 15.25}, "sites": [["Ni", "1a", 0, 0, 0], ["Cu", "2g", 0, 0, 0.1959], ["Cu", "2g", 0, 0, 0.3992], ["Zn", "1d", 0.5, 0.5, 0.5], ["Zn", "2h", 0.5, 0.5, 0.0946], ["Zn", "2h", 0.5, 0.5, 0.2976]], "relaxed_in": "r²SCAN", "starting_structure": "a calculated one from the Alexandria database"}, "ground_state": {"method": "r²SCAN", "program": "our DFT code", "energy_above_hull_meV_per_atom": 6, "magnetic_order": "none"}, "notes_on_the_results": {"notes": ["At Cu2, a coarser mesh of k-points changes the gradient by 8%.", "By Löwdin's projections, Cu1's d orbitals hold 9.82 electrons, and dxy + dx²−y² − (dxz + dyz)/2 − dz² is 0.00, with z along the axis of Vzz; Cu2's d orbitals hold 9.82 electrons, and dxy + dx²−y² − (dxz + dyz)/2 − dz² is 0.00, with z along the axis of Vzz. These counts move charge from anions to cations, so they compare only between sites with like neighbours, and to about 0.03 electron. A positive imbalance makes Vzz more positive, but uneven p orbitals, which aren't counted, often outweigh it.", "At Ni, Zn1, Zn2 and Zn3, a coarser mesh of k-points may change the gradient by up to a quarter, or by 0.04 × 10²¹ V/m² where it is small."]}, "run_times": {"this_property": ["Our DFT code, r²SCAN single point with electric field gradients (10 atoms, 3,200 k-points): 24 s on 16 vCPUs (AMD EPYC).", "Our DFT code, r²SCAN single point with electric field gradients (10 atoms, 1,452 k-points): 67 s on 4 vCPUs (Intel Xeon).", "Our DFT code, r²SCAN single point (10 atoms, 784 k-points): 38 s on 4 vCPUs (AMD EPYC).", "Together these used 13 vCPU-minutes."]}}